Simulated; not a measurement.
{"formula": "BaSrCa2Pd", "space_group": "P4/mmm", "property": "plasma frequency and Fermi velocity", "method": {"name": "r²SCAN", "program": "The DFT code and BoltzTraP2 26.3.1", "known_error": "In our tests on 28 metals, its plasma frequencies missed the measured ones by 13% in the median and were mostly too high, most of all in the magnets Fe and FeSn, at 1.7 and 2.6 times the measured."}, "notes": ["BoltzTraP2 interpolated the bands from 250 irreducible k-points. The sums over the Fermi surface are at 300 K, without spin–orbit coupling. The plasma frequency is Drude's, unscreened. All electrons are taken to have one mean free path λ, which isn't calculated. Correlations that make electrons heavier are left out."], "structure": {"cell": {"a": 5.852, "c": 6.188}, "sites": [["Ba", "1a", 0, 0, 0], ["Sr", "1c", 0.5, 0.5, 0], ["Ca", "2e", 0, 0.5, 0.5], ["Pd", "1b", 0, 0, 0.5]], "relaxed_in": "r²SCAN", "starting_structure": "a calculated one from the Alexandria database"}, "values": {"plasma_frequency_eV": 2.88, "rms_fermi_velocity_1e5_m_per_s": 4.59, "resistivity_times_mean_free_path_1e-16_ohm_m2": 28.7, "lowest_plasma_frequency_eV": 2.87, "highest_plasma_frequency_eV": 2.89, "resistivity_times_mean_free_path_along_best_axis_1e-16_ohm_m2": 27.5, "resistivity_times_mean_free_path_along_worst_axis_1e-16_ohm_m2": 29.3}, "ground_state": {"method": "r²SCAN", "program": "dft", "energy_above_hull_meV_per_atom": 58, "magnetic_order": "none"}, "notes_on_the_results": {"notes": ["The plasma frequency is 2.89 eV in the ab plane and 2.87 along c, with a root mean square of 2.88. On their own k-mesh, these sums have 0.64 states per eV and atom at the Fermi level.", "The resistivity times λ is 29.3 × 10⁻¹⁶ Ω m² in the ab plane and 27.5 along c, with a harmonic mean of 28.7."]}, "run_times": {"this_property": ["r²SCAN single point with band energies, 2 runs (5 atoms, 200 k-points): 14 s (bands at 45 k-points) and 14 s (bands at 105 k-points) on 4 vCPUs (Intel Xeon).", "r²SCAN single point with band energies, 3 runs (5 atoms, 200 k-points): from 5 s (bands at 250 k-points) to 7 s (bands at 320 k-points) on 16 vCPUs, summing to 19 s.", "BoltzTraP2, band interpolation and Boltzmann transport, 3 runs (5 atoms, 4 bands): from 4 s (45 irreducible k-points) to 4 s (250 irreducible k-points) on 4 vCPUs (AMD EPYC), summing to 12 s.", "Together these used 7.7 vCPU-minutes."]}}